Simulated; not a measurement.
{"formula": "MnNi5Se", "space_group": "P4/mmm", "property": "altermagnetism and spin splitting", "method": {"name": "r²SCAN", "program": "dft", "known_error": "Its classing of a given order agreed with a second analysis for all 137 antiferromagnets in our tests, so it is as sure as the calculated order and structure."}, "notes": ["The remaining notes are on the crystal's structure and ground state.", "r²SCAN can give a metal moments that are too large, or that the real one lacks, and can choose the wrong order."], "values": {"is_altermagnet": false, "largest_spin_moment_within_a_sphere_μB": 3.71}, "structure": {"cell": {"a": 3.582, "c": 6.731}, "sites": [["Mn", "1a", 0, 0, 0], ["Ni", "1c", 0.5, 0.5, 0], ["Ni", "4i", 0, 0.5, 0.2636], ["Se", "1d", 0.5, 0.5, 0.5]], "relaxed_in": "r²SCAN", "starting_structure": "a calculated one from the Alexandria database"}, "ground_state": {"method": "r²SCAN", "program": "dft", "energy_above_hull_meV_per_atom": 147, "magnetic_order": "antiferromagnetic"}, "notes_on_the_results": {"notes": ["In the calculated order, spins are parallel out to 2.53 Å, and opposed in all of the Ni2–Ni2 pairs at 3.18 Å and in none at 3.55 Å. An element's sites are numbered as they come in the structure. The real crystal's pattern can be another.", "It isn't an altermagnet, since a translation takes one spin's atoms to the other's, which makes the two spins' bands the same at every k-point. None of the orders that were searched is one."]}}